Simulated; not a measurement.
{"formula": "K2WO4", "space_group": "C2/m", "property": "band gap under pressure", "method": {"name": "r²SCAN, from cells of slightly less and more volume with the shape and atoms relaxed, at 0 K", "program": "dft", "known_error": "In our tests of r²SCAN on nine mostly stiff crystals without moments, the gap's dE/d ln V was on average 1.0 eV from the measured one and its dE/dP 7 meV per GPa, though a soft crystal's error per GPa can be many times that."}, "notes": ["The slopes leave out spin–orbit coupling, which can change them.", "The remaining notes are on the crystal's structure and ground state.", "In a wide-gap oxide of Ti, V, Nb, Ta, Mo or W, the gap in r²SCAN is typically 0 to 15% below the measured edge of absorption, by our tests."], "structure": {"cell": {"a": 12.377, "b": 6.088, "c": 7.536, "beta": 115.78}, "sites": [["K", "4i", 0.0084, 0, 0.2337], ["K", "4i", 0.3448, 0, 0.2528], ["W", "4i", 0.3244, 0, 0.774], ["O", "4i", 0.1674, 0, 0.6158], ["O", "4i", 0.4125, 0, 0.6394], ["O", "8j", 0.1424, 0.2615, 0.0749]], "relaxed_in": "r²SCAN", "starting_structure": "a measured one from the Crystallography Open Database"}, "values": {"gap_slope_with_pressure_meV_per_GPa": 77.4, "gap_slope_with_log_volume_eV": -2.49, "least_direct_gap_slope_with_log_volume_eV": -3.09, "hydrostatic_bulk_modulus_GPa": 32.1}, "ground_state": {"method": "r²SCAN", "program": "dft", "energy_above_hull_meV_per_atom": 0, "band_gap_eV": 5.24, "band_gap_with_spin_orbit_eV": 5.24, "magnetic_order": "none"}, "notes_on_the_results": {"notes": ["With 2% less and more volume (steps of 0.02 in ln V), and the shape and atoms relaxed, the pressure changes by +0.68 and −0.61 GPa, which is a bulk modulus of 32.1 GPa. Each 1% of volume changes a by 0.28%, b by 0.46% and c by 0.37%, and the angles too.", "The r²SCAN gap changes by +50 meV when squeezed and by −50 meV when stretched, so dE/d ln V is −2.49 eV and dE/dP is 77.4 meV per GPa.", "The least direct gap changes by +62 meV when squeezed and by −61 meV when stretched, so its dE/d ln V is −3.09 eV and its dE/dP is 96.3 meV per GPa."]}, "run_times": {"this_property": ["r²SCAN relaxation in a fixed cell, 7 runs (14 atoms, 180 k-points): from 12 s (2 steps) to 23 s (5 steps) on 16 vCPUs (AMD EPYC), summing to 2.0 min.", "r²SCAN single point with band energies, 3 runs (14 atoms, 36 k-points, bands at 51 k-points): 13 to 15 s each on 4 vCPUs (AMD EPYC), summing to 42 s.", "Together these used 35 vCPU-minutes."]}}